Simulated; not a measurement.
{"formula": "Cs2PdBr4Cl2", "space_group": "I4/mmm", "property": "band gap", "method": {"name": "HSE06, without phonons or spin–orbit coupling, but for the values that name the coupling", "program": "dft", "known_error": "We have no test on such crystals, and in our tests on nine compounds of Pd, Pt or Ir without moments, none an oxide, fluoride or chloride, HSE06 missed the measured gap by 0.3 eV on average, either way."}, "notes": ["Coordinates of k are in the reciprocal axes of the conventional cell."], "structure": {"cell": {"a": 7.29, "c": 10.654}, "sites": [["Cs", "4d", 0, 0.5, 0.25], ["Pd", "2a", 0, 0, 0], ["Br", "8h", 0.2415, 0.2415, 0], ["Cl", "4e", 0, 0, 0.2197]], "relaxed_in": "r²SCAN+rVV10", "starting_structure": "a calculated one from the Alexandria database"}, "values": {"band_gap_eV": 1.36, "gap_type": "indirect", "valence_top_at": "Γ", "conduction_bottom_at": "zone-boundary point k = (0.5, 0.5, 0)", "least_direct_gap_eV": 1.55, "least_direct_gap_at": "zone-boundary point k = (0, 0, 1)", "band_gap_with_spin_orbit_eV": 1.34}, "ground_state": {"method": "r²SCAN+rVV10", "program": "dft", "energy_above_hull_meV_per_atom": 3, "band_gap_eV": 0.61, "magnetic_order": "none"}, "notes_on_the_results": {"notes": ["The gap with spin–orbit coupling is HSE06's, less the 0.02 eV that the coupling takes from the gap in r²SCAN on this structure."]}, "run_times": {"this_property": ["HSE06 single point with band energies (9 atoms, 75 k-points, bands at 4 k-points): 23 s on 16 vCPUs (Intel Xeon).", "r²SCAN single point, 2 runs (9 atoms): 8 s (75 k-points) and 13 s (5×5×5 k-mesh) on 4 vCPUs (Intel Xeon).", "r²SCAN single point with band energies, 2 runs (9 atoms, 75 k-points): 16 s (bands at 10 k-points) and 20 s (bands at 62 k-points) on 4 vCPUs (Intel Xeon).", "r²SCAN+SOC single point with band energies (9 atoms, 75 k-points, with a search for the band edges over many further k-points): 36 s on 16 vCPUs (Intel Xeon).", "Together these used 20 vCPU-minutes.", "Of these, the runs added for a study of the band edges with spin–orbit coupling (methods run: r²SCAN, r²SCAN+SOC) used 13 vCPU-minutes.", "A calculation may also rest on runs that weren't added for it."]}}